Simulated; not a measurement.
{"formula": "Cs3AgSe2", "space_group": "R-3c", "property": "electric field gradients and quadrupole couplings", "method": {"name": "r²SCAN+rVV10", "program": "dft", "known_error": "In our tests on 74 crystals, 83 quadrupole couplings of various elements lay typically 10% from the measured ones, and within 25% four times in five, though small ones can be far off."}, "notes": ["The gradients are for atoms at rest. Vzz is the tensor's principal value of largest size. A coupling is the size of eQVzz/h, for the isotope's tabulated quadrupole moment Q (Stone, IAEA, INDC(NDS)-0833, 2021).", "The remaining notes are on the crystal's structure and ground state.", "r²SCAN+rVV10 puts Cu's and Ag's filled d levels too high, so such a compound's gap is typically 0.6 to 1.1 eV too narrow, and can close."], "caution": "Some of these results are doubtful; see the notes after them.", "structure": {"cell": {"a": 9.68, "c": 19.349}, "sites": [["Cs", "18e", 0.2811, 0, 0.25], ["Ag", "6b", 0, 0, 0], ["Se", "12c", 0, 0, 0.1266]], "relaxed_in": "r²SCAN+rVV10", "starting_structure": "a calculated one, made by putting other elements into a structure from the Materials Project or the Crystallography Open Database and relaxing it with the learned potential PET-OMat"}, "values": {"sites": {"Cs": {"Vzz_1e21_V_per_m2": 5.48, "asymmetry": 0.92, "Vzz_axis": "at 84° to its shortest bond (to Se)", "isotope": "133Cs", "quadrupole_coupling_size_MHz": 0.454, "highest_NQR_line_MHz": 0.088}, "Ag": {"Vzz_1e21_V_per_m2": -23.4, "asymmetry": 0.0}, "Se": {"Vzz_1e21_V_per_m2": 16.3, "asymmetry": 0.0}}}, "ground_state": {"method": "r²SCAN+rVV10", "program": "dft", "energy_above_hull_meV_per_atom": 0, "magnetic_order": "none"}, "notes_on_the_results": {"notes": ["Where the asymmetry is near 1, Vzz's sign and axis say little."]}, "run_times": {"this_property": ["r²SCAN+rVV10 single point with electric field gradients (12 atoms, 80 k-points): 47 s on 4 vCPUs (Intel Xeon)."]}}